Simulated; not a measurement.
{"title": "A matched pair for the selective deposition of HfO₂: Hf(NMe₂)₄, with butanal as the inhibitor, on Mo(110) and on HfO₂", "precursor": "Hf(NMe₂)₄ [tetrakis(dimethylamido)hafnium]", "inhibitor": "butanal", "co-reactant": "H₂O [water]", "series": ["Selective deposition: Hf(NMe₂)₄ [tetrakis(dimethylamido)hafnium], after butanal, on two surfaces. The first is each member in turn, and the second is amorphous HfO₂ with 6.7 OH per nm²", "Selective deposition: Hf(NMe₂)₄ [tetrakis(dimethylamido)hafnium], after each inhibitor, on two surfaces. The first is bare Mo(110), and the second is amorphous HfO₂ with 6.7 OH per nm²"], "method": "Plane-wave PAW DFT, on periodic slabs. Learned potentials quenched any glass and proposed the poses and paths, and r²SCAN+rVV10 refined the lowest, so it gives the structures, bond lengths and charges. The other functionals' energies are single points on those structures, with hybrids only where the slab has a gap. A lower pose or path may exist, and only a few sorts of first reaction were searched. On a layer those were up to three sorts at what is left of the surface, and one attack on the inhibitor.", "known_errors": "Such calculations failed our test of whether they predict a measured selectivity. A kinetic rule, which we fixed beforehand, turned their energies into a call of growth on one surface, on the other, or with no selectivity. It was right for 22 of 50 published cases (44%), where always saying “no selectivity” is right for 25. Of the 25 selective cases it got 6 and had 3 backwards, and it called 9 of the other 25 selective. Where all the functionals agreed it was right for 19 of 38. On 24 further cases it got 11, as does that same guess. This tests the slabs, the energies and that rule together, and says nothing of any one energy's accuracy. The simpler comparisons of rates that are given here weren't tested themselves, and neither they nor the methods' agreement should be read as a forecast of whether or where a film grows. Each surface is one small, ideal patch, which is taken to stay as it is. A rate is that of the most reactive site that was found, however scarce, so a face with few such sites can seem as reactive as one with many. Steps, grain boundaries, dirt, later reactions, the precursor's decomposition in the gas and the growth of nuclei are left out, so a ratio of first steps' rates isn't a film's selectivity. This method's transition states missed our check against measurements: r²SCAN+rVV10 put 18 of 19, mostly of small molecules on silicon and metals, lower against the gas than experiments do, and was off by 0.38 eV on average (76% of their mean size, or 3.7 decades in a rate at 250 °C), and rev-vdW-DF2 by 0.30 eV (59%). A second check judged r²SCAN+rVV10's mean errors by pass marks that we fixed beforehand. Its measurements are mostly of small molecules, and its desorptions mostly of weakly bound ones, near 200 K. The 55 free-energy barriers to desorption from metals were 22% off, mostly too high, which passes, but is no better than guessing one value for all (rev-vdW-DF2 was 30% off, mostly too low, and misses). Without Au and Ag r²SCAN+rVV10's error is 32%, which would miss. The 31 on bare oxides and graphite were 18% off, which passes (rev-vdW-DF2 was 29% off, and misses). The 20 prefactors of desorption were 1.5 decades off, mostly too high, which only just passes, but is no better than guessing one value for all. The 16 free-energy barriers to a first reaction on metals were 26% off, mostly too low, which misses (rev-vdW-DF2 was 26% off, mostly too low, and misses). The 14 free-energy barriers to a layer's decomposition on metals were 51% off, mostly too high, which misses, and is no better than guessing one value for all (rev-vdW-DF2 was 50% off, and misses). The worst was four times too high, in a perfect layer that left its fragments no free site, and 3 more layers gave no value. The 10 chances that a precursor reacts at a collision were 4.2 decades off, too high in 8, which misses, and is no better than guessing one value for all (rev-vdW-DF2 was 4.0 decades off, too high in 8, and misses). About half of those references are our estimates from the dose that saturates a face, whereas the calculation is for its best site. The 12 chances that H₂ or CH₄ reacts at a collision with a metal were 1.6 decades off, too high in 12, which passes (rev-vdW-DF2 was 1.0 decades off, too high in 10, and passes). The 43 full layers' densities were 27% off, which misses. On metals the outcome was right for 42 of 43 molecules that react on heating, and 18 of 27 that leave whole, which misses. Another 5 of its slowest cases hadn't ended. No rate was checked for a precursor of Mo, Ru or Hf, on a native oxide, or for any precursor on a layer.", "definitions": "Energies are electronic ones, in eV, with no zero-point term. A binding energy, a top and a reaction energy count from the surface and the molecule apart, and are negative where they lie lower. A reaction's top is its highest saddle, or what stands in for one, and its products may lie higher still. Its barrier is that top above the whole molecule's bound state, as it's given. No barrier was searched between that state and the gas or a path's start, so the desorption barrier is taken as the binding's size. A reaction's values are those of the site where its path was followed, and its product may lie lower at another. A table of the fastest reaction's rates takes each method's own fastest at each temperature. But on a layer each reaction's way in from the gas was followed too, and gives the top where it's the harder step. A layer's loss counts from the intact layer, with any co-reactant apart. It's that of one of the better-held molecules, so a weaker one may go sooner, and the last ones later. A method that has no value for it is given r²SCAN+rVV10's in the fates. Those and the uptakes are a freshly dosed layer's, before any co-reactant. A star marks what is bound to the surface, and ·H a molecule or ligand that has taken up a hydrogen.", "rates": {"about": "Rates are by transition-state theory, from each named method's energies on r²SCAN+rVV10's structures, with a value for each temperature. The spread is the range of the methods' logarithms. rev-vdW-DF2 and optB88-vdW are close kin, so their agreement shows little. Gases are ideal, with their translation, rigid rotation, symmetry number and spin. Calculated vibrations are r²SCAN+rVV10's harmonic ones, of the whole molecule and of the surface's light atoms that it engages. A small imaginary one counts as real, and any under 50 cm⁻¹ is raised to that. Estimated vibrations come from a rule of ours, which turns a gas's rigid motions into soft vibrations and is fitted to calculated ones, so their prefactors are only typical ones. On 919 calculated states, most of them outside that fit, it misses the free energy's thermal part by 12% on average (about 13-fold in a rate at 280 °C), and by far more with bulky ligands, so it's shifted to match a like calculated state where there is one. For a bulky precursor that is bonded or reacting on an insulator's layer, that shift instead comes from fits of ours to how tightly its structure is held, made on about 4,000 calculated states. With each face left out in turn, they miss those states' thermal part by 5% on average (about threefold in a rate at 250 °C). They're less sure in the most crowded states, and at a top that is no saddle. On a conductor's layer the same fits are used, and are less sure, since they were made on insulators. They're corrected there by half of their mean miss on the clean face, for that precursor or else for others. Every site is taken to cover 0.2 nm², to match the calculated one, to ignore its neighbours and to trap each molecule that strikes it while it's empty. Desorption follows from that by detailed balance. “At once” marks a constant over kT/h, about 10¹³ s⁻¹, where this theory fails and no spread is given. A reaction's rate is how fast an unreacted site is converted for good, if that were its only reaction. A product can fall back until its by-product leaves, or until a further step uses it up, which is assumed to take a second. Only the time that a site spends unreacted is counted, so a rate can exceed that step's. A layer's group that leaves as a molecule counts as lost only once it's in the gas. An H atom that splits off an arriving molecule on a metal is assumed not to return. The rate includes the wait for a molecule, so it can't exceed the collisions, and methods that all reach that limit may still differ on the barrier. Tunnelling, other conformers and a weakly bound molecule's free gliding are left out, so the spread isn't the whole error. These are single steps on an ideal face, and not rates of growth.", "celsius": [150, 250, 350], "pressures_Pa": {"precursor": 10, "inhibitor": 100, "co-reactant": 100}}, "surfaces": {"Mo(110)": {"is": "bare Mo(110)", "work_function_eV": {"r²SCAN+rVV10": 4.74}}, "HfO₂": {"is": "amorphous HfO₂ with 6.7 OH per nm²", "note": "This is one patch of 1.2 nm² of one glass, whose sites differ from each other and from other patches'.", "slab's_band_edges_from_the_vacuum_eV": {"r²SCAN+rVV10": {"highest_filled": -5.69, "lowest_empty": -1.4}, "HSE06-D3(BJ)": {"highest_filled": -6.39, "lowest_empty": -1.07}}}}, "precursor_on_the_clean_surfaces": {"Mo(110)": {"cell": "1.12 nm², 64 atoms before the gas, 3×3 k-points and 510 eV", "whole_molecule": {"held_by": "3 bonds between its Hf and the face's Mo and 3 bonds between its N and the face's Mo", "shortest_distances_Å": {"its Hf to the face's Mo": 2.95}, "its_most_stretched_bond": "Hf–N, by 7%", "bader_charge_of_the_bound_molecule_e": -0.42, "binding_energy_eV": {"r²SCAN+rVV10": -3.72, "rev-vdW-DF2": -3.24, "optB88-vdW": -3.25, "spread": "0.48 eV (13%)"}, "vibrations": "calculated", "desorption": {"log10_rate_constant_per_second": {"r²SCAN+rVV10": [-20.9, -12.5, -6.8], "rev-vdW-DF2": [-15.3, -7.9, -3.0], "optB88-vdW": [-15.4, -8.0, -3.0], "spread": [5.6, 4.6, 3.8]}}}, "fastest_reaction_by_r²SCAN+rVV10_at_250_C": {"equation": "Hf(NMe₂)₄ → C₈H₂₃HfN₄* + H*, by C–H scission", "sort": "scission of one of its C–H bonds", "lengths_at_its_top_Å": {"C–H, parting": 1.51}, "bader_charge_of_the_gas's_atoms_at_its_end_e": -1.26, "barrier_eV": {"r²SCAN+rVV10": 0.47, "rev-vdW-DF2": 0.42, "optB88-vdW": 0.48, "spread": "0.06 eV (13%)"}, "reaction_energy_eV": {"r²SCAN+rVV10": -4.46, "rev-vdW-DF2": -3.91, "optB88-vdW": -3.82, "spread": "0.64 eV (14%)"}, "vibrations": "calculated"}, "log10_rate_of_the_fastest_reaction_per_site_per_second": {"r²SCAN+rVV10": [4.1, 4.1, 4.0], "rev-vdW-DF2": [4.1, 4.1, 4.0], "optB88-vdW": [4.1, 4.1, 4.0], "spread": [0.0, 0.0, 0.0]}, "other_reactions": [{"equation": "Hf(NMe₂)₄ → Hf(NMe₂)₃* + NMe₂*", "doubts": ["Some of these results are doubtful; see the notes after them."], "r²SCAN+rVV10": {"reaction_energy_eV": -3.84}, "notes_on_the_results": {"doubts": ["At 250 °C its product mostly falls back.", "One of its bonds parts where no saddle was located, so its saddle is that of another stage."]}}]}, "HfO₂": {"cell": "1.19 nm², 105 atoms before the gas, 1×1 k-points and 540 eV", "doubts": ["Some of these results are doubtful; see the notes after them."], "whole_molecule": {"held_by": "1 bond between its Hf and the face's O, 1 bond between its N and the face's Hf and 1 hydrogen bond between its N and the face's H", "shortest_distances_Å": {"its Hf to the face's O": 2.13, "its N to the face's Hf": 2.33, "its N to the face's H": 1.88}, "its_most_stretched_bond": "Hf–N, by 11%", "bader_charge_of_the_bound_molecule_e": 0.07, "binding_energy_eV": {"r²SCAN+rVV10": -2.19, "rev-vdW-DF2": -1.83, "optB88-vdW": -2.14, "HSE06-D3(BJ)": -2.18, "ωB97M-V": -2.24, "spread": "0.41 eV (19%)"}, "vibrations": "calculated", "desorption": {"log10_rate_constant_per_second": {"r²SCAN+rVV10": [-2.5, 2.2, 5.5], "rev-vdW-DF2": [1.7, 5.7, 8.3], "optB88-vdW": [-1.9, 2.7, 5.9], "HSE06-D3(BJ)": [-2.4, 5.5], "ωB97M-V": [-3.2, 1.7, 5.0]}}}, "fastest_reaction_by_r²SCAN+rVV10_at_250_C": {"equation": "O–H* + Hf(NMe₂)₄ → O–Hf(NMe₂)₃* + HNMe₂", "doubts": ["Some of these results are doubtful; see the notes after them."], "sort": "exchange of its NMe₂ with the face's O–H", "lengths_at_its_top_Å": {"O–H, parting": 1.1, "H–N, forming": 1.5, "Hf–O, forming": 2.56}, "barrier_eV": {"r²SCAN+rVV10": 0.13, "rev-vdW-DF2": 0.16, "optB88-vdW": 0.12, "HSE06-D3(BJ)": 0.13, "ωB97M-V": 0.11, "spread": "0.05 eV (38%)"}, "desorption_barrier_of_the_by_product_eV": {"r²SCAN+rVV10": 1.08, "rev-vdW-DF2": 0.94, "optB88-vdW": 1.08, "HSE06-D3(BJ)": 0.92, "ωB97M-V": 1.17, "spread": "0.25 eV (23%)"}, "vibrations": "calculated and estimated", "notes_on_the_results": {"doubts": ["Another proposed path, which might be lower, came to nothing in DFT."]}}, "log10_rate_of_the_fastest_reaction_per_site_per_second": {"r²SCAN+rVV10": [4.1, 4.1, 4.0], "rev-vdW-DF2": [4.1, 4.1, 3.9], "optB88-vdW": [4.1, 4.1, 4.0], "HSE06-D3(BJ)": [4.1, 4.1, 4.0], "ωB97M-V": [4.1, 4.1, 4.0], "spread": [0.0, 0.0, 0.1]}, "other_reactions": [{"equation": "Hf(NMe₂)₄ → HfC₈H₂₄N₄(H)*, with what it took from the face in brackets", "no_result": "DFT followed it, but its top, its product or its rate was unsound, so its values are left out. As calculated it wasn't clearly faster than those that are given, though it might be."}, {"equation": "Hf(NMe₂)₄ → Hf(NMe₂)₃* + NMe₂*", "no_result": "DFT followed it, but its top, its product or its rate was unsound, so its values are left out. As calculated it wasn't clearly faster than those that are given, though it might be."}], "notes_on_the_results": {"doubts": ["The face has rearranged under the bound molecule, in that 1 of its Hf–O bonds parted. The binding includes that, and no barrier to it was searched for."]}}}, "inhibitor_on_the_clean_surfaces": {"Mo(110)": {"cell": "1.12 nm², 64 atoms before the gas, 3×3 k-points and 540 eV", "whole_molecule": {"held_by": "2 bonds between its O and the face's Mo and 4 bonds between its C and the face's Mo", "shortest_distances_Å": {"its O to the face's Mo": 2.08, "its C to the face's Mo": 2.26}, "its_most_stretched_bond": "C–O, by 18%", "bader_charge_of_the_bound_molecule_e": -1.02, "binding_energy_eV": {"r²SCAN+rVV10": -2.6, "rev-vdW-DF2": -2.31, "optB88-vdW": -2.25, "spread": "0.35 eV (13%)"}, "vibrations": "calculated", "desorption": {"log10_prefactor_per_second_at_250_C": 18.7, "log10_rate_constant_per_second": {"r²SCAN+rVV10": [-12.1, -6.2, -2.2], "rev-vdW-DF2": [-8.6, -3.4, 0.1], "optB88-vdW": [-8.0, -2.9, 0.6], "spread": [4.1, 3.3, 2.8]}}}, "fastest_reaction_by_r²SCAN+rVV10_at_250_C": {"equation": "butanal → C₄H₇O* + H*, by C–H scission", "doubts": ["Some of these results are doubtful; see the notes after them."], "sort": "scission of one of its C–H bonds", "lengths_at_its_top_Å": {"C–H, parting": 1.58}, "bader_charge_of_the_gas's_atoms_at_its_end_e": -1.55, "barrier_eV": {"r²SCAN+rVV10": 0.28, "rev-vdW-DF2": 0.26, "optB88-vdW": 0.3, "spread": "0.04 eV (14%)"}, "top_eV": {"r²SCAN+rVV10": -2.32, "rev-vdW-DF2": -2.04, "optB88-vdW": -1.96, "spread": "0.36 eV (16%)"}, "reaction_energy_eV": {"r²SCAN+rVV10": -2.87, "rev-vdW-DF2": -2.55, "optB88-vdW": -2.48, "spread": "0.39 eV (14%)"}, "vibrations": "calculated", "log10_prefactor_per_second_at_250_C": 13.1, "notes_on_the_results": {"doubts": ["By r²SCAN+rVV10 at 250 °C its H could return within a second, so its rate holds only if that H is carried off."]}}, "log10_rate_of_the_fastest_reaction_per_site_per_second": {"r²SCAN+rVV10": [5.5, 5.4, 5.4], "rev-vdW-DF2": [5.5, 5.4, 5.4], "optB88-vdW": [5.5, 5.4, 5.4], "spread": [0.0, 0.0, 0.0]}}, "HfO₂": {"cell": "1.19 nm², 105 atoms before the gas, 1×1 k-points and 540 eV", "whole_molecule": {"held_by": "1 bond between its O and the face's Hf", "shortest_distances_Å": {"its O to the face's Hf": 2.38}, "bader_charge_of_the_bound_molecule_e": 0.0, "binding_energy_eV": {"r²SCAN+rVV10": -1.22, "rev-vdW-DF2": -1.01, "optB88-vdW": -1.24, "HSE06-D3(BJ)": -1.23, "ωB97M-V": -1.28, "spread": "0.27 eV (22%)"}, "vibrations": "calculated", "desorption": {"log10_prefactor_per_second_at_250_C": 17.8, "log10_rate_constant_per_second": {"r²SCAN+rVV10": [4.5, 7.1, 8.8], "rev-vdW-DF2": [7.0, 9.1, 10.5], "optB88-vdW": [4.4, 7.0, 8.7], "HSE06-D3(BJ)": [4.5, 7.0, 8.7], "ωB97M-V": [3.9, 6.5, 8.3], "spread": [3.1, 2.6, 2.2]}}}, "fastest_reaction_by_r²SCAN+rVV10_at_250_C": {"equation": "butanal → C₄H₇O* + H*, as an enolate", "doubts": ["Some of these results are doubtful; see the notes after them."], "sort": "loss of a proton from the carbon next to its C=O", "lengths_at_its_top_Å": {"C–H, parting": 1.37, "H–O, forming": 1.28, "O–Hf, forming": 2.19}, "bader_charge_of_the_gas's_atoms_at_its_end_e": -0.1, "barrier_eV": {"r²SCAN+rVV10": 0.86, "rev-vdW-DF2": 0.85, "optB88-vdW": 0.95, "HSE06-D3(BJ)": 0.96, "ωB97M-V": 1.2, "spread": "0.35 eV (41%)"}, "top_eV": {"r²SCAN+rVV10": -0.36, "rev-vdW-DF2": -0.16, "optB88-vdW": -0.28, "HSE06-D3(BJ)": -0.27, "ωB97M-V": -0.08, "spread": "0.28 eV (78%)"}, "reaction_energy_eV": {"r²SCAN+rVV10": -0.99, "rev-vdW-DF2": -0.76, "optB88-vdW": -0.91, "HSE06-D3(BJ)": -1.02, "ωB97M-V": -0.86, "spread": "0.26 eV (26%)"}, "vibrations": "calculated", "log10_prefactor_per_second_at_250_C": 12.6, "notes_on_the_results": {"doubts": ["By r²SCAN+rVV10 at 250 °C its product mostly falls back, so its rate rests on the assumed further step, and would be higher if that is quicker.", "Its reaction energy is that of a lower form of the product, to which no way was calculated."]}}, "log10_rate_of_the_fastest_reaction_per_site_per_second": {"r²SCAN+rVV10": [-5.0], "rev-vdW-DF2": [-4.0, -5.7, -6.8], "optB88-vdW": [-3.4, -4.3, -5.6], "HSE06-D3(BJ)": [-2.0, -3.2, -4.7], "ωB97M-V": [-4.2, -4.6, -5.8]}, "other_reactions": [{"equation": "butanal → butanal*, bound by its C and its O", "r²SCAN+rVV10": {"reaction_energy_eV": -0.92}, "notes_on_the_results": {"doubts": ["At 250 °C its product mostly falls back."]}}, {"equation": "O–H* + butanal → O–(butanal·H)*", "r²SCAN+rVV10": {"reaction_energy_eV": -0.75}, "notes_on_the_results": {"doubts": ["At 250 °C its product mostly falls back.", "A neighbouring proton served, and at the path's end its group hasn't got the reacting group's own in return."]}}]}}, "inhibitor_layers": {"Mo(110)": {"form": "a layer of C₄H₇O from butanal, held by O–Mo and C–Mo bonds (butanal → C₄H₇O* + ½ H₂)", "molecules_in_the_cell": 9, "molecules_per_nm2": 5.9, "height_Å": 5.9, "bonds_to_the_face": {"C–Mo": {"for_each_molecule": 2.0, "mean_Å": 2.39}, "O–Mo": {"for_each_molecule": 2.4, "mean_Å": 2.19}}, "share_of_the_face_hidden_from_above": 1.0, "widest_opening_from_above_Å": 0.3, "widest_opening_with_one_missing_Å": 0.4, "energy_of_adding_the_first_eV": {"r²SCAN+rVV10": -2.38, "rev-vdW-DF2": -2.19, "optB88-vdW": -2.13, "spread": "0.25 eV (11%)"}, "loss_by_H₂O": {"equation": "C₄H₇O* + H₂O → butanal + OH*", "doubts": ["Some of these results are doubtful; see the notes after them."], "top_eV": {"r²SCAN+rVV10": 0.41, "rev-vdW-DF2": 0.52, "optB88-vdW": 0.53, "spread": "0.12 eV (29%)"}, "reaction_energy_with_the_by_product_in_the_gas_eV": {"r²SCAN+rVV10": 0.09, "rev-vdW-DF2": 0.05, "optB88-vdW": 0.19, "spread": "0.14 eV"}, "the_same_with_the_product_settled_to_a_lower_form_which_the_rates_do_not_use_eV": {"r²SCAN+rVV10": -0.05, "rev-vdW-DF2": -0.02, "optB88-vdW": 0.12, "spread": "0.17 eV"}, "vibrations": "calculated", "log10_rate_per_molecule_per_second": {"r²SCAN+rVV10": [-2.7, -1.9, -1.3], "rev-vdW-DF2": [-4.0, -2.9, -2.2], "optB88-vdW": [-4.1, -3.0]}, "notes_on_the_results": {"doubts": ["A stretch of its way has no located saddle, and a higher one may lie there.", "The layer is crowded, in that its weakest molecule gains 1.8 eV less than a lone one in r²SCAN+rVV10. Any one molecule's loss can relieve that, so a fast loss may only thin the layer."]}}}, "HfO₂": {"no_layer": "No layer was built, since by r²SCAN+rVV10 the whole molecule leaves within a second even at 100 °C, and no reaction that was found would leave a lasting product within an hour at 1 kPa and up to 400 °C."}}, "precursor_on_a_full_layer": {"Mo(110)": {"cell": "1.54 nm², with 196 atoms in the slab and its layer, 2×2 k-points and a cutoff of 540 eV", "whole_molecule": {"held_by": "no bond or hydrogen bond, going by distances", "shortest_distances_Å": {"its N to an inhibitor's H": 2.63}, "height_of_its_Hf_above_the_undisturbed_layer's_highest_heavy_atom_Å": 3.2, "bader_charge_of_the_bound_molecule_e": 0.01, "binding_energy_eV": {"r²SCAN+rVV10": -0.61, "rev-vdW-DF2": -0.52, "optB88-vdW": -0.77, "spread": "0.25 eV (41%)"}, "vibrations": "estimated", "desorption": {"log10_rate_constant_per_second": {"r²SCAN+rVV10": ["at once", "at once", "at once"], "rev-vdW-DF2": ["at once", "at once", "at once"], "optB88-vdW": [11.2, 12.7, "at once"]}}}, "fastest_reaction_by_r²SCAN+rVV10_at_250_C": {"equation": "Hf(NMe₂)₄ → C₈H₂₃HfN₄* + H*, by C–H scission", "doubts": ["Its way in between the inhibitors wasn't followed all the way from the gas, and may have a higher point.", "Some of these results are doubtful; see the notes after them."], "sort": "scission of one of its C–H bonds", "lengths_at_its_top_Å": {"C–H, parting": 1.76}, "barrier_eV": {"r²SCAN+rVV10": 3.02, "rev-vdW-DF2": 3.35, "optB88-vdW": 3.2, "spread": "0.33 eV (11%)"}, "top_eV": {"r²SCAN+rVV10": 2.41, "rev-vdW-DF2": 2.83, "optB88-vdW": 2.42, "spread": "0.42 eV (17%)"}, "reaction_energy_eV": {"r²SCAN+rVV10": 0.53, "rev-vdW-DF2": 0.71, "optB88-vdW": 0.38, "spread": "0.33 eV (62%)"}, "vibrations": "estimated", "log10_prefactor_per_second_at_250_C": 9.5, "notes_on_the_results": {"doubts": ["Its product has a HfC₈H₂₃N₄ with no bond to the face or the layer. Whether that would stay wasn't calculated."]}}, "log10_rate_of_the_fastest_reaction_per_site_per_second": {"r²SCAN+rVV10": [-33.0, -27.8, -24.2], "rev-vdW-DF2": [-38.0, -31.9, -27.7], "optB88-vdW": [-33.1, -27.9, -24.3], "spread": [5.0, 4.1]}}}, "precursor_on_a_layer_with_one_molecule_missing": {"Mo(110)": {"cell": "1.54 nm², with 184 atoms in the slab and its layer, 2×2 k-points and a cutoff of 540 eV", "whole_molecule": {"held_by": "no bond or hydrogen bond, going by distances", "shortest_distances_Å": {"its Hf to an inhibitor's H": 3.36}, "height_of_its_Hf_above_the_undisturbed_layer's_highest_heavy_atom_Å": 2.4, "bader_charge_of_the_bound_molecule_e": 0.02, "binding_energy_eV": {"r²SCAN+rVV10": -0.77, "rev-vdW-DF2": -0.63, "optB88-vdW": -0.94, "spread": "0.31 eV (40%)"}, "vibrations": "estimated", "desorption": {"log10_prefactor_per_second_at_250_C": 19.1, "log10_rate_constant_per_second": {"r²SCAN+rVV10": [11.3, 12.8, "at once"], "rev-vdW-DF2": [12.9, "at once", "at once"], "optB88-vdW": [9.2, 11.1, 12.4], "spread": [3.7, null, null]}}}, "fastest_reaction_by_r²SCAN+rVV10_at_250_C": {"equation": "Hf(NMe₂)₄ → C₈H₂₃HfN₄* + H*, by C–H scission", "doubts": ["Some of these results are doubtful; see the notes after them."], "sort": "scission of one of its C–H bonds", "lengths_at_its_top_Å": {"C–H, parting": 1.84}, "barrier_eV": {"r²SCAN+rVV10": 2.19, "rev-vdW-DF2": 2.27, "optB88-vdW": 2.22, "spread": "0.08 eV (4%)"}, "top_eV": {"r²SCAN+rVV10": 1.42, "rev-vdW-DF2": 1.64, "optB88-vdW": 1.28, "spread": "0.36 eV (25%)"}, "reaction_energy_eV": {"r²SCAN+rVV10": 0.29, "rev-vdW-DF2": 0.5, "optB88-vdW": 0.13, "spread": "0.37 eV (128%)"}, "vibrations": "estimated", "log10_prefactor_per_second_at_250_C": 10.4, "notes_on_the_results": {"doubts": ["Its product has a HfC₈H₂₃N₄ with no bond to the face or the layer. Whether that would stay wasn't calculated."]}}, "log10_rate_of_the_fastest_reaction_per_site_per_second": {"r²SCAN+rVV10": [-20.3, -17.4, -15.4], "rev-vdW-DF2": [-23.0, -19.6, -17.2], "optB88-vdW": [-18.7, -16.1, -14.3], "spread": [4.3, 2.9]}}}, "comparison": {"about": "These are calculated steps on ideal slabs, and no forecast of whether or where a film grows, even where the methods agree. A rule that we built on such steps called 22 of 50 published cases of selective deposition rightly (44%), where always saying “no selectivity” gets 25. What follows comes from the same states as the rates above. The precursor's uptake is how often an empty site gains it for at least a second. Where the bound molecule stays that long, every collision is assumed to count, less any that a calculated saddle before that state turns back. Otherwise it's the collisions times the chance of its likeliest reaction that leaves its central atom there. It has a range where a product can fall back or carry that atom off, or where the whole molecule, if it ignored its neighbours, would fill most sites but leaves within a second, as the further step that uses that state up takes a second or no time. Where r²SCAN+rVV10 has a by-product leave within that second, its calculated exit is the further step, and gives no range. By our own criterion the inhibitor stays where a lone molecule takes the layer's form within 100 s at 100 Pa, and then can't return to the gas within a second. A form that loses an H to a metal, or an acidic one to a bare metallic nitride's N or a metal's adsorbed O (whose hop to the metal is assumed), stays instead unless it's over 0.2 eV uphill in free energy, with that H adsorbed or gone as H₂ at 0.1 Pa, and always where we lack the H's energy. The layer is then taken to be complete, unless heat removes one of its molecules, or takes one over the top of a scission on a metal (other than a β hydrogen's), within a second, which may only thin it, and the precursor then has no rate. Nor has it where a form that wouldn't last crosses such a top, or loses one of two fragments other than H, sooner than it returns to the gas. Otherwise, where no form stays the surface is taken to be clean, though a few molecules may still break there, and where only another form does, whose layer wasn't calculated, the precursor has no rate. A layer is full by our own cut-off on what a further molecule gains, and a missing molecule's site is as it was before the inhibitor came. Further bonds, cross-links and reactions of a molecule's leftover ligands are left out, and only a few sorts of loss were searched. A form that has given off a by-product is assumed not to return, though on a hydroxylated oxide it might, by taking a neighbouring OH's proton.", "the_inhibitor's_fate": {"Mo(110)": {"note": "These leave out its decomposition, which has no calculated rate.", "r²SCAN+rVV10": ["stays unless it decomposes", "stays unless it decomposes", "stays but may not fill its layer"], "rev-vdW-DF2": ["stays but may not fill its layer", "stays but may not fill its layer", "stays but may not fill its layer"], "optB88-vdW": ["stays unless it decomposes", "stays but may not fill its layer", "stays but may not fill its layer"]}, "HfO₂": {"r²SCAN+rVV10": ["doesn't stay", "doesn't stay", "doesn't stay"], "rev-vdW-DF2": ["doesn't stay", "doesn't stay", "doesn't stay"], "optB88-vdW": ["doesn't stay", "doesn't stay", "doesn't stay"], "HSE06-D3(BJ)": ["doesn't stay", "doesn't stay", "doesn't stay"], "ωB97M-V": ["doesn't stay", "doesn't stay", "doesn't stay"]}}, "log10_of_the_precursor's_uptake_on_Mo(110)_over_that_on_HfO₂": {"without the inhibitor": {"r²SCAN+rVV10": [0.0, 0.0, 0.0], "rev-vdW-DF2": [0.0, 0.0, 0.2], "optB88-vdW": [0.0, 0.0, 0.0], "spread": [0.0, 0.0, 0.2]}}, "at_250_C": {"the inhibitor": "By r²SCAN+rVV10, on Mo(110) the inhibitor stays unless it decomposes, and on HfO₂ it doesn't stay. On Mo(110) H₂O removes a better-held molecule of the layer in very roughly 10^2 s (C₄H₇O* + H₂O → butanal + OH*, +0.1 eV), which may only thin it, as it's crowded. What that leaves can differ from the calculated gap. On Mo(110) no rate is given for the layer's loss by heat. On HfO₂ the inhibitor might stay by a reaction that was only partly calculated.", "without the inhibitor": "By r²SCAN+rVV10, on Mo(110) the precursor binds by 3.7 eV and stays, and is assumed to be taken up at every collision, which is an upper limit, as any barrier on its way in is left out. On HfO₂ the precursor is taken up by reacting (O–H* + Hf(NMe₂)₄ → O–Hf(NMe₂)₃* + HNMe₂), at about 10^4 s⁻¹. Its calculated uptake is within tenfold on the two by all 3 methods. It's over 1 s⁻¹ on both by all 3 methods."}}}